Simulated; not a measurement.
{"formula": "C13H11BrO2S", "space_group": "P-1", "property": "relaxed structure and formation energy", "method": {"name": "r²SCAN+rVV10", "program": "dft", "known_error": "On molecular and organic crystals with hydrogen in our tests, none with a Hubbard U, it put 14 formation energies 0.1 eV per atom below their measured enthalpies, and made volumes 5% too small, on average. Its competing phases and elements may have used any of our builds. Put on one zero, their energies agreed within 0.13 meV per atom in nine of ten, but about one magnetic run in fifty ended in another state."}, "notes": ["The hull is built from a list of measured and predicted phases of these elements, in the same method. Most of those were relaxed by a learned potential and then loosely by DFT, which in a few left the potential's cell as it was.", "The formation energy leaves out zero-point energy, which matters with so much hydrogen.", "The cohesive energy is relative to free atoms, and not to free molecules.", "An organic compound can lie far above the hull and still keep, since its bonds change only over high barriers.", "The groups are judged by their atoms' distances, and leave out bonds to metals.", "A label such as C1 counts that element's sites, in the structure's order.", "The formation energy is relative to graphite, H₂ molecules, O₂ molecules, orthorhombic S₈ and solid Br₂.", "Our list of phases has no other structure of this formula, so none was compared.", "In a crystal of molecules, the gap in r²SCAN+rVV10 was typically 35 to 45% narrower than by G₀W₀ in our tests."], "structure": {"cell": {"a": 6.518, "b": 9.44, "c": 10.713, "alpha": 69.14, "beta": 76.58, "gamma": 73.04}, "sites": [["C", "2i", 0.0203, 0.3782, 0.394], ["C", "2i", 0.0368, 0.1333, 0.568], ["C", "2i", 0.143, 0.242, 0.4707], ["C", "2i", 0.1876, 0.8369, 0.4144], ["C", "2i", 0.2047, 0.5917, 0.5902], ["C", "2i", 0.2366, 0.7323, 0.8254], ["C", "2i", 0.2617, 0.8824, 0.0892], ["C", "2i", 0.3092, 0.701, 0.4934], ["C", "2i", 0.3101, 0.2818, 0.9458], ["C", "2i", 0.33, 0.8033, -0.0067], ["C", "2i", 0.3748, 0.2034, 0.8503], ["C", "2i", 0.4098, 0.8765, 0.1657], ["C", "2i", 0.4551, 0.2798, 0.024], ["H", "2i", 0.1322, 0.027, 0.6285], ["H", "2i", 0.0891, 0.7525, 0.7843], ["H", "2i", 0.0953, 0.9482, 0.1011], ["H", "2i", 0.1425, 0.3441, 0.961], ["H", "2i", 0.2964, 0.4855, 0.6534], ["H", "2i", 0.2962, 0.6073, 0.8728], ["H", "2i", 0.3181, 0.2164, 0.4557], ["H", "2i", 0.2624, 0.2013, 0.7909], ["H", "2i", 0.36, 0.7786, 0.7451], ["H", "2i", 0.3996, 0.3407, 0.0985], ["H", "2i", 0.4843, 0.6807, 0.479], ["O", "2i", 0.1762, 0.8138, 0.9226], ["O", "2i", 0.4838, 0.0238, 0.6617], ["S", "2i", 0.3188, 0.9803, 0.2879], ["Br", "2i", 0.1635, 0.5294, 0.2632]], "relaxed_in": "r²SCAN+rVV10", "before_relaxation": {"source": "a measured one from the Crystallography Open Database", "space_group": "P-1", "cell": {"a": 6.624, "b": 9.548, "c": 11.025, "alpha": 69.73, "beta": 77.4, "gamma": 74.14}, "sites": [["C", "2i", 0.0199, 0.3692, 0.399], ["C", "2i", 0.0319, 0.1355, 0.572], ["C", "2i", 0.1363, 0.2389, 0.4762], ["C", "2i", 0.1861, 0.8365, 0.4108], ["C", "2i", 0.1986, 0.6019, 0.5851], ["C", "2i", 0.2294, 0.7344, 0.8346], ["C", "2i", 0.2607, 0.8776, 0.0938], ["C", "2i", 0.3026, 0.7055, 0.49], ["C", "2i", 0.3254, 0.2789, 0.9392], ["C", "2i", 0.3256, 0.8013, 0.0009], ["C", "2i", 0.387, 0.2032, 0.8463], ["C", "2i", 0.4033, 0.873, 0.1691], ["C", "2i", 0.4665, 0.2782, 0.0151], ["H", "2i", 0.1084, 0.047, 0.625], ["H", "2i", 0.1082, 0.751, 0.793], ["H", "2i", 0.1215, 0.9314, 0.105], ["H", "2i", 0.1857, 0.3317, 0.9509], ["H", "2i", 0.2746, 0.5133, 0.6382], ["H", "2i", 0.2774, 0.6268, 0.8753], ["H", "2i", 0.2835, 0.2208, 0.4639], ["H", "2i", 0.2911, 0.2033, 0.7959], ["H", "2i", 0.3408, 0.7733, 0.7705], ["H", "2i", 0.4222, 0.3307, 0.0765], ["H", "2i", 0.4497, 0.6881, 0.4788], ["O", "2i", 0.1732, 0.8116, 0.9308], ["O", "2i", 0.4913, 0.0263, 0.6641], ["S", "2i", 0.3168, 0.9756, 0.2873], ["Br", "2i", 0.1619, 0.5133, 0.2681]]}}, "values": {"formation_energy_eV_per_atom": -0.085, "energy_above_hull_meV_per_atom": 250, "cohesive_energy_eV_per_atom": 4.95, "band_gap_eV": 3.24, "gap_is_direct": false, "least_direct_gap_eV": 3.25, "density_g_per_cm3": 1.77, "volume_Å3_per_atom": 10.41, "magnetic_order": "none", "covalent_groups_of_non_metals_per_formula_unit": {"C13H11BrO2S": 1}, "dimensions_of_bonding": 0, "is_polar": false, "nearest_neighbours_Å": {"C–H": 1.08, "C–O": 1.35, "C–C": 1.38, "O–S": 1.49, "C–Br": 1.9}, "neighbours": {"C1": "2 C at 1.39 Å (122° apart) and 1 Br at 1.90 Å", "C2, C3, C5, C7, C8, C9, C11 and C13": "1 H at 1.08 to 1.09 Å and 2 C at 1.38 to 1.40 Å (C–C–C 118 to 121°)", "C4 and C12": "2 C at 1.38 to 1.39 Å (121 to 123° apart) and 1 S at 1.80 Å", "C6": "3 H at 1.09 Å and 1 O at 1.43 Å", "C10": "1 O at 1.35 Å and 2 C at 1.40 Å", "H1, H2, H3, H4, H5, H6, H7, H8, H9, H10 and H11": "1 C at 1.08 to 1.09 Å", "O1": "2 C at 1.35 and 1.43 Å (118° apart)", "O2": "1 S at 1.49 Å", "S": "1 O at 1.49 Å and 2 C at 1.80 Å", "Br": "1 C at 1.90 Å"}, "lowest_mixture_of_other_formulas": [{"formula": "C", "share_of_atoms": 0.411}, {"formula": "CH4", "space_group": "I-43m", "share_of_atoms": 0.268, "formation_energy_eV_per_atom": -0.258, "structure_is_from": "the Materials Project"}, {"formula": "(H3O)Br·2H2O", "space_group": "Cc", "share_of_atoms": 0.196, "formation_energy_eV_per_atom": -0.978, "structure_is_from": "the Materials Project"}, {"formula": "(H3O)Br", "space_group": "R3m", "share_of_atoms": 0.089, "formation_energy_eV_per_atom": -0.827, "structure_is_from": "the Materials Project"}, {"formula": "S", "share_of_atoms": 0.036}], "energy_above_that_mixture_meV_per_atom": 250}, "measured": ["Measured at an unlisted temperature: a = 6.624 Å, b = 9.548 Å, c = 11.025 Å, α = 69.73°, β = 77.40° and γ = 74.14° (Li et al., ACS Catalysis, 2017; COD 4514231). The relaxed volume is 6.5% smaller. In the measured cell, the relaxed fractional coordinates put every atom but H within 0.15 Å of its measured place, and every H within 0.30 Å. A measured place of H is often rough, above all where it was found with X-rays, which hardly see H and put it too near the atom that it is bonded to."], "notes_on_the_results": {"notes": ["DFT reaches this structure both by itself and after a learned potential has taken the relaxation's first steps. No distortion of lower symmetry was looked for, except any that an order of spins or orbitals brings, so the crystal may be unstable against one.", "Its volume ends 6% smaller than in the measured structure from which it began. The calculation leaves out thermal and zero-point expansion.", "The strongest bonds, judged by their lengths, form separate C₁₃H₁₁O₂SBr groups, and the shortest contact between those is H–H at 2.17 Å. Between atoms other than H it is C–O at 3.07 Å.", "No moments survive from a start with parallel spins.", "The band gap is indirect, from a point near k = (−0.17, 0.33, 0.06) to the zone-boundary point k = (0.5, 0.5, 0). The least direct gap lies at the zone-boundary point k = (0, 0.5, 0). Here k is in the reciprocal axes of the conventional cell."]}, "run_times": {"relaxation_and_ground_state": ["The learned potential PET-MAD, first guess at the structure, which DFT may not use (56 atoms): 46 s on 4 vCPUs (AMD EPYC).", "r²SCAN+rVV10 single point, 2 runs (56 atoms, 18 k-points, spin-polarised): 8 to 9 s each on 16 vCPUs (AMD EPYC).", "r²SCAN+rVV10 relaxation, 3 runs (56 atoms): from 11 s (72 k-points, 2 steps) to 44 s (18 k-points, 13 steps) on 16 vCPUs, summing to 77 s.", "r²SCAN+rVV10 single point with band energies, 3 runs (56 atoms, 18 k-points): from 5 s (bands at 15 k-points) to 31 s (bands at 61 k-points) on 16 vCPUs, summing to 55 s.", "Together these used 43 vCPU-minutes."]}}